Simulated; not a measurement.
{"formula": "Ag3Sc3TiSe8", "space_group": "R-3m", "property": "infrared spectrum", "method": {"name": "r²SCAN, from the harmonic vibrations at Γ and the Born charges", "program": "dft", "known_error": "In our tests of r²SCAN on 200 measured infrared and Raman lines of 41 crystals, half of the frequencies were within 1.6% and nine in ten within 7%, soft ones worst, but no intensity was compared with a measurement."}, "notes": ["By symmetry, the optical modes are 3A1g + 4Eg, seen in Raman spectra alone; 7A2u + 10Eu, seen in infrared spectra alone; and 3A1u + A2g, seen in neither.", "Only a few kinds of bond are examined in naming a mode's motion, so it may also stretch others.", "The lines are at their harmonic, transverse frequencies. Stability away from Γ wasn't calculated. Intensities are areas, averaged over directions and for a mole of the formula as it's written. A relative one has the largest as 100, and is null where symmetry forbids the line. Brackets give the direction of the field that is absorbed. Only the main shares of the kinetic energy are given.", "The remaining notes are on the crystal's structure and ground state.", "r²SCAN puts Cu's and Ag's filled d levels too high, so such a compound's gap is typically 0.6 to 1.1 eV too narrow, and can close."], "caution": "Some of these results are doubtful; see the notes after them.", "values": {"infrared_active_lines": 17, "strongest_line_cm-1": 176, "its_intensity_km_per_mol": 2993, "total_intensity_km_per_mol": 8449, "highest_polar_longitudinal_frequency_cm-1": 288, "lines": [{"frequency_cm-1": 11, "symmetry": "A1u", "relative_intensity": null, "raman_active": false, "kinetic_energy": "Ag 93%"}, {"frequency_cm-1": 23, "symmetry": "Eu (⊥ c)", "relative_intensity": 2, "raman_active": false, "kinetic_energy": "Ag 70%, Se 16%"}, {"frequency_cm-1": 31, "symmetry": "Eu (⊥ c)", "relative_intensity": 0, "raman_active": false, "kinetic_energy": "Ag 72%, Se 19%"}, {"frequency_cm-1": 40, "symmetry": "Eu (⊥ c)", "relative_intensity": 0, "raman_active": false, "kinetic_energy": "Ag 69%, Se 20%"}, {"frequency_cm-1": 42, "symmetry": "A2u (∥ c)", "relative_intensity": 0, "raman_active": false, "kinetic_energy": "Ag 48%, Se 26%, Ti 20%"}, {"frequency_cm-1": 52, "symmetry": "A2u (∥ c)", "relative_intensity": 0, "raman_active": false, "kinetic_energy": "Ag 44%, Se 23%, Ti 23%"}, {"frequency_cm-1": 75, "symmetry": "Eu (⊥ c)", "relative_intensity": 76, "raman_active": false, "kinetic_energy": "Ti 38%, Sc 27%, Ag 19%", "motion": "stretches Ti–Se"}, {"frequency_cm-1": 85, "symmetry": "A2u (∥ c)", "relative_intensity": 8, "raman_active": false, "kinetic_energy": "Ag 63%, Se 22%"}, {"frequency_cm-1": 98, "symmetry": "Eu (⊥ c)", "relative_intensity": 0, "raman_active": false, "kinetic_energy": "Se 49%, Sc 26%, Ag 24%"}, {"frequency_cm-1": 98, "symmetry": "A1u", "relative_intensity": null, "raman_active": false, "kinetic_energy": "Se 63%, Sc 31%"}, {"frequency_cm-1": 116, "symmetry": "Eu (⊥ c)", "relative_intensity": 68, "raman_active": false, "kinetic_energy": "Se 60%", "motion": "stretches Ti–Se and Sc–Se"}, {"frequency_cm-1": 121, "symmetry": "Eg", "relative_intensity": null, "raman_active": true, "kinetic_energy": "Se 100%"}, {"frequency_cm-1": 124, "symmetry": "Eg", "relative_intensity": null, "raman_active": true, "kinetic_energy": "Se 100%"}, {"frequency_cm-1": 125, "symmetry": "A2u (∥ c)", "relative_intensity": 0, "raman_active": false, "kinetic_energy": "Se 74%"}, {"frequency_cm-1": 127, "symmetry": "A1g", "relative_intensity": null, "raman_active": true, "kinetic_energy": "Se 100%"}, {"frequency_cm-1": 128, "symmetry": "A2g", "relative_intensity": null, "raman_active": false, "kinetic_energy": "Se 100%"}, {"frequency_cm-1": 130, "symmetry": "Eg", "relative_intensity": null, "raman_active": true, "kinetic_energy": "Se 100%"}, {"frequency_cm-1": 133, "symmetry": "Eu (⊥ c)", "relative_intensity": 2, "raman_active": false, "kinetic_energy": "Se 78%, Sc 17%"}, {"frequency_cm-1": 171, "symmetry": "A1u", "relative_intensity": null, "raman_active": false, "kinetic_energy": "Sc 68%, Se 32%", "motion": "stretches Sc–Se"}, {"frequency_cm-1": 173, "symmetry": "A1g", "relative_intensity": null, "raman_active": true, "kinetic_energy": "Se 100%"}, {"frequency_cm-1": 176, "symmetry": "Eu (⊥ c)", "relative_intensity": 100, "raman_active": false, "kinetic_energy": "Sc 75%, Se 25%", "motion": "stretches Sc–Se"}, {"frequency_cm-1": 176, "symmetry": "A2u (∥ c)", "relative_intensity": 0, "raman_active": false, "kinetic_energy": "Se 72%, Ti 18%", "motion": "stretches Ti–Se and Sc–Se"}, {"frequency_cm-1": 183, "symmetry": "A1g", "relative_intensity": null, "raman_active": true, "kinetic_energy": "Se 100%"}, {"frequency_cm-1": 183, "symmetry": "Eg", "relative_intensity": null, "raman_active": true, "kinetic_energy": "Se 100%"}, {"frequency_cm-1": 197, "symmetry": "Eu (⊥ c)", "relative_intensity": 0, "raman_active": false, "kinetic_energy": "Se 52%, Sc 47%", "motion": "stretches Sc–Se"}, {"frequency_cm-1": 264, "symmetry": "A2u (∥ c)", "relative_intensity": 23, "raman_active": false, "kinetic_energy": "Sc 71%, Se 18%", "motion": "stretches Sc–Se"}, {"frequency_cm-1": 274, "symmetry": "Eu (⊥ c)", "relative_intensity": 0, "raman_active": false, "kinetic_energy": "Sc 63%, Ti 27%", "motion": "stretches Sc–Se"}, {"frequency_cm-1": 274, "symmetry": "A2u (∥ c)", "relative_intensity": 1, "raman_active": false, "kinetic_energy": "Sc 75%, Ti 15%", "motion": "stretches Sc–Se"}]}, "structure": {"cell": {"a": 7.702, "c": 20.103}, "sites": [["Ag", "9d", 0.5, 0, 0.5], ["Sc", "9e", 0.5, 0, 0], ["Ti", "3a", 0, 0, 0], ["Se", "6c", 0, 0, 0.2562], ["Se", "18h", 0.1603, 0.8397, 0.074]], "relaxed_in": "r²SCAN", "starting_structure": "a calculated one from the Alexandria database"}, "ground_state": {"method": "r²SCAN", "program": "dft", "energy_above_hull_meV_per_atom": 48, "magnetic_order": "none"}, "notes_on_the_results": {"notes": ["The Born charges, as means over directions and each element's atoms, are 1.60 for Ag, 3.91 for Sc, 5.74 for Ti and −2.78 for Se. A line's dipole needn't follow from the mean Born charges, since their principal values run from 1.15 to 2.06 for Ag, from 1.61 to 5.98 for Sc, from 3.40 to 6.91 for Ti and from −3.73 to −1.82 for Se.", "The lowest vibration at Γ, at 11 cm⁻¹, is too near zero to tell whether the crystal would distort."]}, "run_times": {"this_property": ["r²SCAN DFPT Γ-point phonons, permittivity and Born charges with their ground state (15 atoms, 5×5×5 k-mesh, 7×7×7 k-mesh for the density and further k-points of its own for the field's response): 4.4 min on 16 vCPUs (Intel Xeon).", "r²SCAN DFPT Γ-point phonons with their ground state (15 atoms, 448 k-points): 5.2 min on 16 vCPUs (Intel Xeon).", "Together these used 2.6 vCPU-hours."]}}